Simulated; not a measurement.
{"formula": "Sc4MgPt5", "space_group": "P4/mmm", "property": "electric field gradients and quadrupole couplings", "method": {"name": "r²SCAN", "program": "dft", "known_error": "These runs use's own PAW data, which differ from the ground state's."}, "notes": ["The gradients are for atoms at rest. Vzz is the tensor's principal value of largest size. A coupling is the size of eQVzz/h, for the isotope's tabulated quadrupole moment Q (Stone, IAEA, INDC(NDS)-0833, 2021). A site's number counts its element's sites in the structure's order.", "Spin–orbit coupling is left out, which can move the gradients at and beside Pt. In our tests it moved some heavy elements' by next to nothing, and Bi's in Bi₂Se₃ by over half."], "caution": "Some of these results are doubtful; see the notes after them.", "structure": {"cell": {"a": 3.271, "c": 16.17}, "sites": [["Sc", "2g", 0, 0, 0.1926], ["Sc", "2g", 0, 0, 0.3973], ["Mg", "1a", 0, 0, 0], ["Pt", "1d", 0.5, 0.5, 0.5], ["Pt", "2h", 0.5, 0.5, 0.0961], ["Pt", "2h", 0.5, 0.5, 0.2952]], "relaxed_in": "r²SCAN", "starting_structure": "a calculated one from the Alexandria database"}, "values": {"sites": {"Sc1": {"Vzz_1e21_V_per_m2": 0.32, "asymmetry": 0.0, "isotope": "45Sc", "quadrupole_coupling_size_MHz": 1.73, "highest_NQR_line_MHz": 0.37}, "Sc2": {"Vzz_1e21_V_per_m2": -0.15, "asymmetry": 0.0, "isotope": "45Sc", "quadrupole_coupling_size_MHz": 0.817, "highest_NQR_line_MHz": 0.175}, "Mg": {"Vzz_1e21_V_per_m2": 0.11, "asymmetry": 0.0, "isotope": "25Mg", "quadrupole_coupling_size_MHz": 0.535, "highest_NQR_line_MHz": 0.161}, "Pt1": {"Vzz_1e21_V_per_m2": 0.69, "asymmetry": 0.0, "Vzz_axis": "along c"}, "Pt2": {"Vzz_1e21_V_per_m2": -5.75, "asymmetry": 0.0, "Vzz_axis": "along c (towards a neighbouring Pt)"}, "Pt3": {"Vzz_1e21_V_per_m2": -1.41, "asymmetry": 0.0, "Vzz_axis": "along c"}}}, "ground_state": {"method": "r²SCAN", "program": "dft", "energy_above_hull_meV_per_atom": 10, "magnetic_order": "none"}, "notes_on_the_results": {"notes": ["At Pt1, a coarser mesh of k-points changes the gradient by 8%.", "By Löwdin's projections in the DFT code, Pt1's d orbitals hold 9.06 electrons, and dxy + dx²−y² − (dxz + dyz)/2 − dz² is −0.01, with z along the axis of Vzz; Pt2's d orbitals hold 9.21 electrons, and dxy + dx²−y² − (dxz + dyz)/2 − dz² is +0.02, with z along the axis of Vzz; Pt3's d orbitals hold 9.05 electrons, and dxy + dx²−y² − (dxz + dyz)/2 − dz² is 0.00, with z along the axis of Vzz. These counts move charge from anions to cations, so they compare only between sites with like neighbours, and to about 0.03 electron. A positive imbalance makes Vzz more positive, but uneven p orbitals, which aren't counted, often outweigh it.", "The gradient at Pt1, Pt2 and Pt3 is what is left of large parts that cancel.", "At Sc1, Sc2 and Mg, a coarser mesh of k-points may change the gradient by up to a quarter, or by 0.04 × 10²¹ V/m² where it is small.", "We haven't compared a gradient at Pt1, Pt2 and Pt3 with measurement, so the known error doesn't cover it."]}, "run_times": {"this_property": ["r²SCAN single point with electric field gradients (10 atoms, 2,352 k-points): 2.1 min on 4 vCPUs (Intel Xeon).", "r²SCAN single point with electric field gradients on a coarser k-mesh as a check (10 atoms, 1,176 k-points): 1.9 min on 4 vCPUs (Intel Xeon).", "r²SCAN single point (10 atoms, 484 k-points): 27 s on 4 vCPUs (AMD EPYC).", "Together these used 18 vCPU-minutes."]}}